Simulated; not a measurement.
{"material": "amorphous In₇₇Zn₂₃ oxide", "family": "amorphous oxide semiconductors", "design": {"base": "In", "second": "Zn", "second_percent": 23, "third": null, "third_percent": 0, "fourth": null, "fourth_percent": 0}, "nominal_atomic_percent": {"In": 32.29, "O": 58.07, "Zn": 9.64}, "method": "One cell of this glass, which learned potentials quenched from the melt and DFT then relaxed. One cell's values scatter about the glass's. Springs kept the hot anions from pairing. So fast a quench leaves more disorder than a real glass has, and the composition may really crystallise or unmix. VASP then calculated the cells in r²SCAN+rVV10 at one k-point, without spin. A cell counts as relaxed if no force is over 0.15 eV/Å. A learned potential proposes how the ions follow a strain or a field, and directions in which it slides are pinned. That can leave one cell's modulus a fifth too high. The moduli are Voigt's averages, an upper bound. Neighbours are counted within 1.32 times the cation's usual distance to its three nearest anions, and their means are over the cations. The mean bond length averages each kind of bond's median. The formation energy is from the elements' crystals and molecules, whose runs had their own cutoff and k-meshes, with no correction. The electrons' responses are plain r²SCAN's. The spectrum is of independent electrons on a finer mesh, with the empty bands raised by HSE06's shift. Tauc's line is fitted where α is 30,000 to 200,000 per cm, and no gap is given where it ends well below the cells' lowest transitions. The index is at 633 nm, from ε∞ in a finite field, with that spectrum's dispersion.", "check_against_measurements": {"summary": "Against measurements on dense films and bulk glasses of oxides and oxynitrides, this method's mean error, and its root-mean-square error in a change, were: density 1% low and 5% (45 cases); Young's modulus 18% low and 21% (29 cases); index 1% high and 3% (34 cases); dielectric constant κ 3% low and 37% (76 cases); Tauc gap 13% low and 23% (31 cases, and 1 with no value). Over amorphous materials of all sorts, they were 1% high and 2% for 50 bond lengths, and 1% high and 13% for 53 coordination numbers. No formation energy or thermal conductivity was compared.", "properties": {"density": {"bar": "met", "least_change_taken_as_resolved": "12%"}, "Young's modulus": {"bar": "missed, with an error in a change of 21% (23% among films), against a bar of 11% and 64% for predicting no change", "least_change_taken_as_resolved": "26%"}, "refractive index": {"bar": "missed, with an error in a change of 4.1% among films, against a bar of 3.5% and 19% for predicting no change", "least_change_taken_as_resolved": "7%"}, "dielectric constant κ": {"bar": "missed, with an error in a change of 37% (45% among films), against a bar of 15% and 90% for predicting no change", "least_change_taken_as_resolved": "57%"}, "mean bond length": {"bar": "missed, with an error in a change of 2.7% among films, against a bar of 2% and 22% for predicting no change", "least_change_taken_as_resolved": "4%"}, "mean coordination number": {"bar": "missed, with an error in a change of 13% (15% among films), against a bar of 10% and 69% for predicting no change", "least_change_taken_as_resolved": "17%"}}}, "atoms_in_the_cell": {"In": 32, "O": 58, "Zn": 10}, "density_g_per_cm3": 6.611, "youngs_modulus_gpa": 103.932, "mean_coordination": 5.167, "mean_bond_length_angstrom": 2.136, "formation_energy_ev_per_atom": -1.728, "bulk_modulus_gpa": 99.757, "shear_modulus_gpa": 39.179, "failures": [], "structure_from_the_learned_potential": {"cubic_cell_side_angstrom": 10.982, "positions_angstrom": {"In": [[0.219, 3.11, 0.814], [10.312, 7.052, 6.325], [6.976, 6.811, 8.126], [6.852, 10.676, 0.066], [8.578, 4.746, 5.77], [10.004, 5.312, 9.034], [2.063, 5.629, 0.231], [8.297, 5.935, 2.772], [0.507, 5.551, 3.115], [4.371, 0.635, 5.175], [2.409, 2.927, 8.448], [4.412, 2.595, 0.003], [9.858, 9.377, 9.07], [4.248, 0.214, 8.393], [4.354, 8.694, 6.608], [9.684, 1.61, 8.674], [9.773, 10.408, 5.26], [7.351, 10.579, 7.79], [3.864, 10.795, 1.995], [5.179, 5.795, 2.454], [8.943, 2.672, 3.101], [4.362, 8.067, 10.425], [2.82, 5.599, 5.633], [1.698, 8.685, 4.74], [10.351, 8.616, 1.723], [0.333, 2.922, 5.834], [7.551, 4.064, 10.911], [1.103, 0.466, 3.156], [7.243, 10.05, 3.333], [1.755, 8.203, 8.382], [1.605, 10.977, 10.575], [3.067, 3.371, 3.242]], "O": [[6.131, 8.726, 0.315], [7.719, 1.659, 7.344], [6.836, 5.548, 1.18], [10.806, 9.696, 3.431], [3.13, 1.353, 9.761], [0.129, 8.883, 6.057], [3.018, 1.403, 3.777], [3.245, 1.443, 7.004], [5.623, 7.17, 6.449], [2.153, 1.013, 1.364], [5.407, 6.544, 9.415], [6.565, 7.104, 3.405], [4.68, 3.602, 1.892], [1.1, 10.199, 8.582], [5.361, 0.975, 1.094], [10.469, 4.976, 6.958], [3.099, 9.506, 0.4], [7.843, 8.725, 8.626], [9.872, 6.163, 4.353], [9.383, 2.927, 5.19], [10.839, 9.73, 0.05], [8.686, 0.131, 9.916], [5.807, 2.167, 4.553], [9.906, 4.376, 2.149], [10.519, 1.58, 2.174], [2.001, 6.753, 4.035], [2.435, 9.604, 3.026], [8.158, 5.988, 9.75], [2.655, 6.877, 9.664], [3.205, 4.527, 7.352], [0.421, 4.621, 10.338], [3.754, 6.705, 1.242], [1.733, 4.221, 1.859], [10.713, 7.439, 8.508], [6.751, 4.398, 6.815], [9.519, 10.757, 7.395], [1.527, 4.09, 4.651], [5.239, 10.403, 3.564], [2.536, 7.453, 6.581], [8.375, 0.75, 4.1], [0.013, 1.535, 10.425], [8.887, 7.329, 1.39], [7.675, 2.54, 1.432], [8.015, 9.223, 5.056], [8.287, 6.705, 6.49], [6.044, 0.365, 9.289], [0.507, 0.815, 5.23], [3.155, 4.071, 10.112], [5.532, 10.529, 6.653], [0.858, 7.046, 1.522], [2.939, 10.046, 5.804], [3.796, 9.162, 8.592], [8.283, 10.285, 1.57], [7.47, 4.339, 3.934], [0.577, 2.202, 7.734], [5.905, 3.422, 9.815], [8.819, 3.439, 9.278], [4.29, 4.878, 4.26]], "Zn": [[2.487, 8.093, 1.833], [1.548, 0.22, 6.866], [6.066, 2.291, 2.535], [7.376, 7.261, 0.173], [7.02, 7.578, 5.185], [5.808, 4.088, 5.168], [4.036, 5.412, 8.844], [7.52, 1.74, 5.487], [6.868, 3.101, 8.24], [9.694, 0.435, 0.678]]}}, "structure_relaxed_by_dft": {"cubic_cell_side_angstrom": 10.97, "positions_angstrom": {"In": [[0.232, 3.103, 0.811], [10.317, 7.04, 6.319], [6.963, 6.793, 8.111], [6.859, 10.666, 0.069], [8.565, 4.743, 5.759], [9.999, 5.311, 9.023], [2.056, 5.633, 0.227], [8.289, 5.92, 2.758], [0.503, 5.547, 3.105], [4.362, 0.64, 5.175], [2.398, 2.924, 8.448], [4.4, 2.592, 0.013], [9.849, 9.36, 9.069], [4.247, 0.217, 8.386], [4.341, 8.681, 6.601], [9.675, 1.604, 8.669], [9.765, 10.403, 5.257], [7.341, 10.552, 7.764], [3.871, 10.776, 1.986], [5.175, 5.786, 2.444], [8.938, 2.662, 3.096], [4.355, 8.058, 10.418], [2.809, 5.596, 5.624], [1.691, 8.688, 4.732], [10.309, 8.619, 1.726], [0.328, 2.928, 5.83], [7.551, 4.055, 10.897], [1.113, 0.472, 3.154], [7.23, 10.038, 3.33], [1.75, 8.201, 8.372], [1.606, 10.966, 10.567], [3.067, 3.369, 3.238]], "O": [[6.12, 8.724, 0.326], [7.712, 1.653, 7.339], [6.828, 5.535, 1.175], [10.798, 9.691, 3.433], [3.127, 1.349, 9.752], [0.127, 8.881, 6.058], [3.011, 1.407, 3.781], [3.257, 1.46, 6.995], [5.612, 7.16, 6.439], [2.17, 1.034, 1.36], [5.398, 6.539, 9.402], [6.564, 7.101, 3.396], [4.685, 3.598, 1.895], [1.093, 10.193, 8.579], [5.37, 0.97, 1.095], [10.471, 4.96, 6.946], [3.093, 9.502, 0.392], [7.83, 8.705, 8.634], [9.858, 6.163, 4.344], [9.367, 2.922, 5.185], [10.837, 9.715, 0.054], [8.686, 0.135, 9.924], [5.791, 2.166, 4.556], [9.892, 4.366, 2.14], [10.519, 1.578, 2.179], [1.983, 6.754, 4.033], [2.437, 9.606, 3.023], [8.146, 5.974, 9.731], [2.647, 6.874, 9.649], [3.181, 4.526, 7.342], [0.42, 4.617, 10.329], [3.744, 6.704, 1.243], [1.736, 4.221, 1.852], [10.702, 7.425, 8.502], [6.743, 4.405, 6.813], [9.508, 10.735, 7.393], [1.517, 4.093, 4.636], [5.23, 10.391, 3.564], [2.524, 7.444, 6.572], [8.356, 0.754, 4.084], [0.03, 1.538, 10.408], [8.888, 7.293, 1.359], [7.68, 2.515, 1.42], [8.006, 9.226, 5.067], [8.29, 6.699, 6.492], [6.046, 0.339, 9.275], [0.502, 0.821, 5.22], [3.149, 4.07, 10.105], [5.527, 10.511, 6.637], [0.841, 7.04, 1.519], [2.929, 10.042, 5.8], [3.793, 9.152, 8.584], [8.299, 10.231, 1.575], [7.456, 4.326, 3.925], [0.58, 2.18, 7.72], [5.902, 3.397, 9.813], [8.821, 3.433, 9.266], [4.281, 4.888, 4.257]], "Zn": [[2.466, 8.092, 1.83], [1.538, 0.235, 6.868], [6.07, 2.283, 2.542], [7.366, 7.257, 0.153], [7.018, 7.572, 5.18], [5.789, 4.086, 5.168], [4.022, 5.406, 8.836], [7.515, 1.751, 5.483], [6.863, 3.097, 8.23], [9.689, 0.44, 0.689]]}}, "run_times": ["melt and quench on the learned potential PET-MAD-S 1.6 (with VASP's single points, to correct its pressure), 2 runs (100 atoms): 3,845 to 4,127 s each on 16 vCPUs (AMD EPYC).", "r²SCAN+rVV10 relaxation in VASP, 6 runs (98 to 100 atoms): 992 to 9,848 s each on 16 vCPUs (AMD EPYC, Intel Xeon).", "r²SCAN response to a field in VASP, 4 runs (98 to 100 atoms): 1,978 to 2,686 s each on 16 vCPUs (AMD EPYC, Intel Xeon).", "r²SCAN+rVV10 force constants in VASP, 4 runs (98 to 100 atoms): 1,693 to 2,198 s each on 16 vCPUs (AMD EPYC, Intel Xeon).", "r²SCAN+rVV10 elastic constants in VASP, 6 runs (98 to 100 atoms): 2,333 to 5,089 s each on 16 vCPUs (AMD EPYC, Intel Xeon).", "HSE06 levels in VASP, 4 runs (98 to 100 atoms): 213 to 452 s each on 16 vCPUs (AMD EPYC, Intel Xeon).", "r²SCAN optical spectrum in VASP, 4 runs (98 to 100 atoms): 1,033 to 1,776 s each on 16 vCPUs (AMD EPYC, Intel Xeon).", "melt and quench on the learned potential PET-MAD-S 1.6, 4 runs (98 to 100 atoms): 2,101 to 3,809 s each on 16 vCPUs (AMD EPYC, Intel Xeon)."]}